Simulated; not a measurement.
{"material": "amorphous Ti₆₇Zr₂₀Ta₁₃ oxide", "nominal_atomic_percent": {"O": 67.37, "Ta": 4.24, "Ti": 21.86, "Zr": 6.53}, "how_its_cells_were_made": "The learned potential PET-MAD-S 1.6 cooled 6 melts of about 100 atoms (starting temperature 3000 to 3400 K) at 67 to 74 K/ps, with its pressure corrected to DFT's, to 45% of their starting temperature, and then to 300 K in a few ps. VASP, in r²SCAN+rVV10 without spin, then relaxed each glass's atoms and volume at 0 K. Springs kept the hot anions from pairing. So fast a quench leaves more disorder than a real glass has, and the composition may really crystallise or unmix.", "cell": "Number 3 of 6. One cell's values scatter about the glass's.", "atoms_in_the_cell": {"O": 68, "Ta": 4, "Ti": 22, "Zr": 7}, "structure": {"method": "A learned potential's quench, last relaxed in r²SCAN+rVV10 by our DFT code.", "cubic_cell_side_angstrom": 10.595, "positions_angstrom": {"O": [[7.2, 4.51, 10.02], [3.06, 6.73, 8.84], [0.93, 1.56, 5.81], [10.44, 3.31, 0.6], [1.12, 7.79, 4.25], [2.57, 4.27, 8.59], [6.01, 7.52, 5.41], [8.19, 2.15, 9.33], [8.23, 6.58, 9.33], [7.33, 5.54, 7.04], [8.23, 9.68, 0.84], [9.7, 8.61, 9.33], [0.99, 4.33, 6.36], [7.71, 0.07, 3.12], [0.08, 9.34, 6.61], [2.79, 1.48, 7.75], [5.33, 6.75, 9.89], [9.05, 3.5, 6.41], [3.53, 0.13, 0.14], [5.45, 10.22, 4.96], [1.97, 8.13, 0.13], [5.03, 0.45, 2.34], [4.17, 2.85, 9.99], [8.1, 2.7, 3.64], [8.68, 1.76, 1.17], [1.88, 9.68, 8.75], [5.95, 9.0, 0.06], [7.57, 5.24, 4.39], [6.85, 0.09, 6.85], [3.24, 1.41, 4.33], [6.18, 1.1, 0.06], [4.05, 8.43, 6.83], [10.45, 10.09, 4.04], [2.32, 6.49, 6.0], [0.22, 8.96, 1.54], [2.34, 3.98, 3.94], [3.67, 8.42, 3.93], [4.65, 4.44, 3.41], [7.85, 10.16, 8.99], [5.82, 2.64, 4.52], [8.86, 1.05, 5.79], [2.29, 10.03, 5.65], [5.92, 2.95, 1.66], [0.09, 3.32, 8.79], [6.13, 8.54, 2.57], [2.13, 6.14, 2.7], [0.16, 1.68, 2.91], [5.04, 4.74, 8.47], [8.1, 4.22, 1.69], [0.09, 0.46, 0.18], [2.22, 4.83, 0.39], [6.67, 7.96, 8.11], [0.46, 5.94, 8.64], [10.49, 0.95, 8.09], [3.17, 2.7, 1.84], [8.95, 7.98, 3.44], [9.94, 6.47, 5.59], [5.0, 10.05, 8.46], [3.97, 8.12, 1.3], [6.29, 5.96, 2.49], [8.26, 8.81, 5.87], [2.26, 10.21, 2.91], [7.59, 7.28, 0.9], [10.24, 4.51, 3.56], [5.7, 2.13, 7.85], [4.4, 5.47, 1.06], [10.15, 5.86, 0.52], [3.87, 3.69, 6.28]], "Ta": [[9.95, 8.4, 5.0], [0.56, 9.3, 10.18], [4.01, 2.91, 8.04], [5.87, 8.92, 6.65]], "Ti": [[4.06, 10.42, 3.75], [1.28, 0.79, 4.11], [9.89, 1.99, 9.93], [6.32, 0.65, 8.76], [6.58, 5.82, 8.65], [6.56, 10.05, 1.57], [1.55, 0.2, 7.22], [9.53, 3.19, 2.56], [7.3, 2.78, 0.38], [7.77, 8.4, 9.82], [3.12, 4.56, 2.15], [2.82, 8.24, 5.49], [0.05, 2.88, 6.92], [4.28, 1.7, 0.83], [5.53, 7.11, 1.19], [8.37, 5.72, 0.43], [1.9, 5.71, 7.68], [0.62, 4.71, 10.13], [6.53, 3.97, 3.13], [3.83, 5.38, 9.82], [8.6, 5.15, 5.88], [3.94, 3.16, 4.6]], "Zr": [[1.12, 5.54, 4.47], [2.1, 8.18, 2.27], [7.16, 1.09, 4.8], [3.82, 8.96, 9.89], [9.57, 10.55, 2.14], [7.11, 7.26, 3.81], [8.95, 10.32, 7.23]]}}, "density": {"method": "The volume that VASP's r²SCAN+rVV10 gave after the learned potential's quench.", "known_error": "It was 4% from the measured density (root mean square) in 45 oxide glasses and dense films.", "g_per_cm3": 4.89}, "thermal_conductivity": {"method": "Calculated by the harmonic theory of Allen and Feldman, in r²SCAN+rVV10 without spin, by our plane-wave PAW DFT code. That relaxed the cell's atoms again at its volume, to 0.003 eV/Å, and found its force constants by perturbation theory, at 500 eV and Γ. They were interpolated to 4×4×4 wavevectors, with the long-ranged forces of the Born charges. A mode's diffusivity sums its couplings to the others by the heat flux, and we gave that sum's delta function a Gaussian's standard deviation of 1.2 meV, which is four spacings of the lower half of the modes. The modes have Bose–Einstein statistics, and the structure is frozen at every temperature. Anharmonicity, the long free paths of sound waves, any electrons' heat and a film's interfaces are left out.", "known_error": "It usually reads low, and it failed its check on films. For about 55 bulk oxide glasses at room temperature, it gave a median 0.8 of the measured value, and 0.65 to 1.1 for eight in ten. About a quarter of those were measured as diffusivities, which we multiplied by our own heat capacities. For 19 oxide and nitride films the median was 0.8 too, but that range was 0.5 to 1.6, and it predicted the changes between one laboratory's films no better than assuming none. In–Zn and In–Ga–Zn oxides read 0.45 to 0.75, and no oxide of Hf or Zr could be checked. Other temperatures are nearly unchecked, and the cold values can be much lower still, as Si₃N₄'s was at 100 K.", "cautions": ["Some of these results are doubtful; see the notes after them."], "at_300_k_w_per_m_k": 1.03, "along_x_y_and_z_at_300_k_w_per_m_k": [1.02, 1.08, 0.992], "by_temperature_w_per_m_k": {"100 K": 0.457, "150 K": 0.671, "200 K": 0.83, "250 K": 0.946, "300 K": 1.03, "400 K": 1.14, "500 K": 1.2, "600 K": 1.23}, "notes_on_the_results": {"cautions": ["In this cell, some interpolated modes away from Γ are imaginary, and are left out."]}}, "dielectric_response": {"method": "Perturbation theory in r²SCAN+rVV10 by our DFT code, on a shifted 2×2×2 mesh, with the ions' part from the harmonic modes at Γ. One soft mode can dominate that part in a cell.", "known_error": "These weren't themselves checked against measurements. In 356 oxide cells both constants were a median 2% above those of a method in VASP, whose static constant erred by about 25% against measured oxides. That one was 1.6 to 1.8 times too high for five of nine films with much La or Zr, and only 0.4 to 0.6 of the four highest measured constants, those of Nb₂O₅, SrTa₂O₆, LaLuO₃ and a bismuth borate.", "electronic_dielectric_constant": 5.26, "static_dielectric_constant": 26.8, "mean_born_charges_e": {"O": -2.61, "Ta": 6.62, "Ti": 5.13, "Zr": 5.46}}, "run_times": ["r²SCAN+rVV10 relaxation, perturbation theory with a field and Allen–Feldman sums in our DFT code (101 atoms): 627 s on 16 vCPUs (AMD EPYC)."]}